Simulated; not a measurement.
{"film": "amorphous In–Ga–Zn oxide (In:Ga:Zn = 2:3:1)", "defect": "an oxygen vacancy", "method": "Plane-wave PAW DFT in VASP 6.6.1, with the potentials In_d, Ga_d_GW, Zn, O and H, at 450 eV, in a periodic amorphous cell of about 72 metal atoms, made self-consistent at the one k-point (¼, ¼, ¼). Each run begins with a rough one in PBEsol, which in a charged cell gives a BRMIX warning, as it starts from neutral atoms. Every run is a single point at a structure that r²SCAN relaxed in our DFT code, in a cell that a learned potential had quenched. A defect's structure is a minimum from a search about one site. It needn't be the lowest there, nor its charge the stable one. The cell has one defect for about 100 O, and a uniform background cancels any charge. Its O are matched to the perfect film's by the least movement, which also names any vacant site, and a distance from the defect is from the nearest of that site and its H. The O K edge is the absorption of X-rays by one O's 1s electron, in the dipole approximation, as the mean of three polarisations. The cell is made self-consistent, without spin, with a whole 1s electron or half of one taken from that O and from the cell, in the meta-GGA r²SCAN or LAK. With that density held, the empty levels are found at four special k-points. A line's energy is its level, plus the cost in total energy of the whole hole in the same functional, plus one constant for each method, which puts crystalline ZnO's highest peak at 537.6 eV, the median of seven published spectra, which span 1.1 eV. Lines are Gaussians, 1 eV wide at half height, and there are no vibrations or excitations of a second electron. Everything is for 528 to 548 eV. The edge is where the cross-section first reaches 0.25 Mb, the mean energy is weighted by it, and a peak is a maximum that stands out by 3% of the highest. An initial-state shift is the depth of r²SCAN's 1s level with no hole, less the mean in the perfect cell. For that, the levels of the half of the atoms that lie furthest from the defect are aligned with the perfect cell's. The O is the hydroxyl's, or at a vacancy the one within 4 Å whose level the vacancy changes most, up or down. It's compared with the O at the same site of the perfect film. A film's spectrum would be the mean over all its O. In, Ga and Zn count as bonded to O within 2.65, 2.35 and 2.5 Å, and to H within 2.45, 2.2 and 2.25, and H to O within 1.3.", "film's_making": "The film is modelled by 8 cubic, periodic and stoichiometric cells of 174 atoms, with no surface and no hydrogen of their own. A learned potential cooled each from a melt, at 10 K/ps from 1,900 to 700 K, at no pressure. r²SCAN relaxed the cells to zero pressure, though a cube keeps a shear stress of about 1 GPa, and aged them: it put a vacancy (neutral, and +2) or a proton at each O, or a hydride beside each metal atom, relaxed, undid that and relaxed again, and kept any form that was over 0.04 eV lower with no O–O or metal–metal bond. A wider search can still find lower ones. A sputtered or ALD film isn't made so, and its structure may differ.", "known_errors": "At three sites in r²SCAN with a whole hole, a 3×3×3 mesh in place of the four k-points changed the cross-section by 1% on average, and moved the edge and peaks by at most 0.1 eV, though a faint peak can come or go. No larger cell was tried, and no second code has repeated a spectrum.", "lab_check": "Six measured peaks of crystalline β-Ga₂O₃, In₂O₃ and Mg(OH)₂ were compared with our nearest ones. On the scale that we had fixed beforehand, from the highest peaks of ZnO and MgO, r²SCAN's with a whole hole were 1.0 eV off on average, or 30% of the peaks' spacing, which misses our bar of 15%. That matched different peaks of MgO, so after seeing the spectra we set the scale here on ZnO alone. On it the miss is 0.5 eV (15%) with a whole hole in either functional, which is no fresh test. Half a hole does as well on the oxides, but gives no separate first peak in the hydroxide. The heights weren't checked, and we found no measured spectrum of a film like these or of a defect.", "series": "O K edges: oxygen vacancies in amorphous In–Ga–Zn oxide (In:Ga:Zn = 2:3:1)", "cell": {"name": "cell 3, site 101", "atoms_with_no_defect": "In24 Ga36 Zn12 O102", "side_Å": 12.95, "film's_density_g/cm³": 5.81}, "charge": "0", "metals_about_the_vacant_site_in_the_perfect_film": "Ga2Zn", "atoms_within_4_Å_of_the_defect_or_described_below,_by_their_numbers_in_this_cell,_xyz_in_Å": "the vacant site: 0.00 0.00 0.00; Ga 32: 0.24 0.22 0.87; O 107: -1.67 0.07 0.58; Ga 52: 1.70 -0.37 -1.03; Zn 66: -1.55 -1.19 -1.03; O 80: 0.63 -1.47 1.85; O 90: 0.54 1.70 1.95; O 78: -0.77 -0.28 -2.59; O 119: -0.34 -2.81 -0.71; Zn 68: -1.54 2.44 -0.45; O 142: 0.25 2.83 -0.85; Ga 25: -0.24 -2.96 1.14; O 163: 2.95 -1.27 0.12; O 81: 2.25 1.14 -2.09; Ga 56: -2.53 -0.02 2.25; O 159: 1.72 -1.64 -2.46; Ga 28: 2.50 -1.61 1.89; O 140: -2.70 1.66 -1.74; O 104: -1.27 -0.01 3.57; O 73: -2.08 -2.97 1.14; Ga 45: 0.45 -1.09 -3.71; In 13: 1.02 3.65 0.90; Ga 40: -1.88 1.04 -3.29", "about_this_form": ["The film doesn't go back once this defect is undone, so its changes include a lasting rearrangement."], "O": "atom 140", "is": "the most changed O within 4 Å", "neighbours_(and_how_many_O_each_metal_has)": "Ga at 1.82 Å (4 O), Ga at 1.86 Å (4 O), Zn at 1.91 Å (3 O)", "from_the_defect_Å": 3.62, "in_the_perfect_film": "Ga at 1.84 Å (4 O), Ga at 1.89 Å (5 O), Zn at 1.94 Å (4 O)", "moved_from_there_Å": 0.36, "initial-state_shift_in_r²SCAN_eV": 0.54, "of_which_the_change_from_the_perfect_film_eV": 0.72, "absorption_in_the_perfect_film": {"cross-section_in_Mb_at_every_0.5_eV_from_528_eV": {"r²SCAN, whole hole": "0.00 0.00 0.00 0.00 0.00 0.00 0.02 0.05 0.11 0.22 0.32 0.43 0.64 0.98 1.41 1.58 1.24 0.89 0.81 0.77 0.69 0.64 0.56 0.49 0.50 0.53 0.52 0.46 0.43 0.44 0.42 0.38 0.37 0.36 0.34 0.35 0.40 0.43 0.41 0.36 0.33", "r²SCAN, half a hole": "0.00 0.00 0.00 0.00 0.00 0.01 0.04 0.08 0.14 0.19 0.25 0.34 0.47 0.66 1.04 1.44 1.39 1.22 1.17 1.03 0.92 0.86 0.75 0.69 0.73 0.76 0.67 0.58 0.56 0.55 0.49 0.45 0.43 0.41 0.41 0.46 0.52 0.52 0.45 0.40 0.39", "LAK, whole hole": "0.00 0.00 0.00 0.00 0.00 0.00 0.02 0.05 0.12 0.23 0.32 0.43 0.65 1.02 1.41 1.54 1.22 0.85 0.74 0.71 0.66 0.61 0.54 0.47 0.48 0.51 0.49 0.44 0.43 0.44 0.42 0.37 0.36 0.35 0.34 0.35 0.39 0.42 0.39 0.34 0.32"}, "peaks_in_eV_(and_Mb)": {"r²SCAN, whole hole": "535.4 (1.59), 540.7 (0.54), 546.5 (0.43)", "r²SCAN, half a hole": "535.7 (1.47), 540.4 (0.76), 546.2 (0.53)", "LAK, whole hole": "535.4 (1.55), 546.4 (0.42)"}, "edge_eV": {"r²SCAN, whole hole": 532.65, "r²SCAN, half a hole": 533.01, "LAK, whole hole": 532.59}, "mean_energy_eV": {"r²SCAN, whole hole": 538.82, "r²SCAN, half a hole": 539.25, "LAK, whole hole": 538.77}}, "absorption_with_the_defect": {"cross-section_in_Mb_at_every_0.5_eV_from_528_eV": {"r²SCAN, whole hole": "0.00 0.00 0.00 0.00 0.00 0.00 0.00 0.01 0.04 0.10 0.23 0.45 0.71 0.98 1.20 1.29 1.26 1.12 1.00 0.93 0.85 0.77 0.67 0.62 0.55 0.45 0.38 0.37 0.38 0.40 0.39 0.37 0.34 0.31 0.28 0.27 0.29 0.33 0.36 0.37 0.36", "r²SCAN, half a hole": "0.00 0.00 0.00 0.00 0.00 0.00 0.00 0.02 0.06 0.14 0.23 0.34 0.48 0.66 0.84 1.09 1.31 1.30 1.24 1.16 1.12 1.07 0.99 0.91 0.79 0.65 0.57 0.54 0.54 0.52 0.49 0.44 0.40 0.34 0.31 0.34 0.37 0.40 0.41 0.40 0.40", "LAK, whole hole": "0.00 0.00 0.00 0.00 0.00 0.00 0.00 0.01 0.05 0.12 0.27 0.51 0.76 1.01 1.19 1.22 1.21 1.09 0.93 0.84 0.80 0.73 0.65 0.60 0.53 0.43 0.37 0.36 0.38 0.40 0.39 0.37 0.33 0.30 0.27 0.26 0.28 0.32 0.35 0.35 0.34"}, "peaks_in_eV_(and_Mb)": {"r²SCAN, whole hole": "535.6 (1.29)", "r²SCAN, half a hole": "536.2 (1.33)", "LAK, whole hole": "535.7 (1.22), 542.6 (0.40)"}, "edge_eV": {"r²SCAN, whole hole": 533.07, "r²SCAN, half a hole": 533.08, "LAK, whole hole": 532.95}, "mean_energy_eV": {"r²SCAN, whole hole": 538.71, "r²SCAN, half a hole": 539.18, "LAK, whole hole": 538.64}}, "change_from_the_perfect_film_eV": {"edge": {"r²SCAN, whole hole": 0.42, "r²SCAN, half a hole": 0.07, "LAK, whole hole": 0.36}, "mean energy": {"r²SCAN, whole hole": -0.11, "r²SCAN, half a hole": -0.06, "LAK, whole hole": -0.13}}, "run_times": ["r²SCAN ground state, with core levels and field gradients, in VASP, 2 runs (173 to 174 atoms): 603 to 784 s each on 16 vCPUs (AMD EPYC, Intel Xeon).", "r²SCAN single point with a core hole, and its absorption at that density, in VASP, 2 runs (173 to 174 atoms): 1,506 to 1,808 s each on 16 vCPUs (AMD EPYC, Intel Xeon).", "r²SCAN single point with half a core hole, and its absorption at that density, in VASP, 2 runs (173 to 174 atoms): 1,552 to 2,009 s each on 16 vCPUs (Intel Xeon).", "LAK single point with a core hole, and its absorption at that density, in VASP, 2 runs (173 to 174 atoms): 1,803 to 2,121 s each on 16 vCPUs (AMD EPYC, Intel Xeon).", "LAK ground state, with core levels and field gradients, in VASP, 2 runs (173 to 174 atoms): 747 to 807 s each on 16 vCPUs (AMD EPYC)."]}